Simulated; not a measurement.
{"material": "amorphous Sr₀.₈Nb₀.₂O₁.₃ on 4H-SiC", "family": "amorphous insulators on GaN and silicon carbide", "design": {"channel": "4H-SiC", "host": "Sr", "guest": "Nb", "share": 0.2, "nitrogen": 0}, "what": "one periodic stack of amorphous Sr₀.₈Nb₀.₂O₁.₃ and 4H-SiC(0001), with two interfaces", "formula": "Nb8Sr32C120H24O64Si120", "method": "Quenched from the melt with the learned potential PET-MAD, and partly relaxed in r²SCAN with the channel's inner planes held. The barriers use this stack's line-up, HSE06 edges for the channel, and dielectric-dependent PBE0 edges for the vibrating glass. The channel is two mirrored halves, whose backs are capped with hydrogen and face each other across a gap.", "check_against_measurements": {"summary": "Barriers for holes were compared with 18 photoemission values from three groups, mostly of simple oxides on GaN. A change of insulator within one group's values was 0.63 eV off, against 1.03 eV for predicting no change, but among the metal oxides alone it was hardly better than predicting no change. Barriers for electrons failed the same check (1.6 eV off, no better than no change), and oxynitrides, the interface's own dipole and the other properties are unchecked.", "properties": {"barrier for holes": {"bar": "missed, with an error in a change of 0.63 eV, where 0.5 was allowed and predicting no change gives 1.03", "least_change_taken_as_resolved": "0.65 eV"}}, "failed": {"barrier for electrons": "an error in a change of 1.63 eV, against a bar of 0.50 and 1.60 for predicting no change"}}, "known_limit": "Against 12 measured cases on GaN and SiC, ten of this method's conduction edges were within about 0.8 eV, as often high as low. MgO's was about 3 eV too low, and that of an oxide of Al and Ti 1.5 eV too high. So a change in the barrier for electrons between insulators was no better than predicting none.", "caveats": ["By our own rule, a cell is partly crystallised if its cations' strongest Bragg peak is over half a perfect crystal's. Glassy ones have 0.15 to 0.4 of it, and some lie between.", "The hybrid's gaps of these glasses can miss those of real films by about 2 eV either way. Silica's is 9.9 eV against a measured 8.9 (Afanas'ev and Stesmans, 2000), and MgO's barriers on GaN are 2.3 eV for holes and 0.1 for electrons, against a measured 1.2 and 2.8 (Supardan and colleagues, 2019)."], "quench_ps": 13.8, "partly_crystallised": false, "strongest_bragg_peak_of_the_cations": 0.283, "barriers_ev": {"electrons": -0.769, "holes": 2.663}, "r2scan_gap_at_one_k_point_ev": 1.821, "largest_force_left_ev_angstrom": 0.046, "structure_from_learned_potential": {"lattice_angstrom": [[9.228, 5.328, 0.0], [-9.228, 5.328, 0.0], [0.0, 0.0, 49.3]], "sites_fractional": [["Si", 0.9994, 0.5035, 0.5548], ["Si", 0.1635, 0.829, 0.5557], ["Si", 0.0091, 0.0006, 0.5575], ["Si", 0.1697, 0.3334, 0.557], ["Si", 0.3305, 0.6631, 0.5573], ["Si", 0.3347, 0.1689, 0.5473], ["Si", 0.4988, 0.5033, 0.5581], ["Si", 0.6708, 0.837, 0.5584], ["Si", 0.5029, 0.0063, 0.559], ["Si", 0.6673, 0.3382, 0.5572], ["Si", 0.8366, 0.6681, 0.555], ["Si", 0.8349, 0.1724, 0.5588], ["C", 0.1682, 0.6675, 0.5425], ["C", 0.3335, 0.9994, 0.544], ["C", 0.1675, 0.168, 0.5422], ["C", 0.3339, 0.4998, 0.5435], ["C", 0.501, 0.8361, 0.5454], ["C", 0.5006, 0.3374, 0.5432], ["C", 0.6672, 0.6682, 0.5443], ["C", 0.8389, 0.004, 0.5454], ["C", 0.6673, 0.1696, 0.5444], ["C", 0.8323, 0.5006, 0.5422], ["C", 0.0019, 0.8345, 0.5424], ["C", 0.0023, 0.3354, 0.5442], ["Si", 0.1668, 0.6664, 0.5047], ["Si", 0.3336, 0.9987, 0.5044], ["Si", 0.1656, 0.1669, 0.5039], ["Si", 0.3335, 0.5004, 0.5054], ["Si", 0.5008, 0.8341, 0.5062], ["Si", 0.501, 0.3353, 0.5043], ["Si", 0.6663, 0.6674, 0.5056], ["Si", 0.8339, 0.0005, 0.5062], ["Si", 0.6674, 0.1668, 0.5058], ["Si", 0.8332, 0.4998, 0.5046], ["Si", 0.9997, 0.8332, 0.5047], ["Si", 0.0002, 0.3336, 0.5055], ["C", 0.1667, 0.5, 0.4921], ["C", 0.3333, 0.8333, 0.4921], ["C", 0.1667, 1.0, 0.4921], ["C", 0.3333, 0.3333, 0.4921], ["C", 0.5, 0.6667, 0.4921], ["C", 0.5, 0.1667, 0.4921], ["C", 0.6667, 0.5, 0.4921], ["C", 0.8333, 0.8333, 0.4921], ["C", 0.6667, 1.0, 0.4921], ["C", 0.8333, 0.3333, 0.4921], ["C", 0.0, 0.6667, 0.4921], ["C", 0.0, 0.1667, 0.4921], ["Si", 0.1667, 0.5, 0.4537], ["Si", 0.3333, 0.8333, 0.4537], ["Si", 0.1667, 1.0, 0.4537], ["Si", 0.3333, 0.3333, 0.4537], ["Si", 0.5, 0.6667, 0.4537], ["Si", 0.5, 0.1667, 0.4537], ["Si", 0.6667, 0.5, 0.4537], ["Si", 0.8333, 0.8333, 0.4537], ["Si", 0.6667, 1.0, 0.4537], ["Si", 0.8333, 0.3333, 0.4537], ["Si", 0.0, 0.6667, 0.4537], ["Si", 0.0, 0.1667, 0.4537], ["C", 0.1667, 0.6667, 0.4409], ["C", 0.3333, 0.0, 0.4409], ["C", 0.1667, 0.1667, 0.4409], ["C", 0.3333, 0.5, 0.4409], ["C", 0.5, 0.8333, 0.4409], ["C", 0.5, 0.3333, 0.4409], ["C", 0.6667, 0.6667, 0.4409], ["C", 0.8333, 0.0, 0.4409], ["C", 0.6667, 0.1667, 0.4409], ["C", 0.8333, 0.5, 0.4409], ["C", 0.0, 0.8333, 0.4409], ["C", 0.0, 0.3333, 0.4409], ["Si", 0.1667, 0.6667, 0.4026], ["Si", 0.3333, 0.0, 0.4026], ["Si", 0.1667, 0.1667, 0.4026], ["Si", 0.3333, 0.5, 0.4026], ["Si", 0.5, 0.8333, 0.4026], ["Si", 0.5, 0.3333, 0.4026], ["Si", 0.6667, 0.6667, 0.4026], ["Si", 0.8333, 0.0, 0.4026], ["Si", 0.6667, 0.1667, 0.4026], ["Si", 0.8333, 0.5, 0.4026], ["Si", 0.0, 0.8333, 0.4026], ["Si", 0.0, 0.3333, 0.4026], ["C", 1.0, 0.5, 0.39], ["C", 0.1667, 0.8333, 0.39], ["C", 0.0, 0.0, 0.39], ["C", 0.1667, 0.3333, 0.39], ["C", 0.3333, 0.6667, 0.39], ["C", 0.3333, 0.1667, 0.39], ["C", 0.5, 0.5, 0.39], ["C", 0.6667, 0.8333, 0.39], ["C", 0.5, 1.0, 0.39], ["C", 0.6667, 0.3333, 0.39], ["C", 0.8333, 0.6667, 0.39], ["C", 0.8333, 0.1667, 0.39], ["Si", 1.0, 0.5, 0.3516], ["Si", 0.1667, 0.8333, 0.3516], ["Si", 0.0, 0.0, 0.3516], ["Si", 0.1667, 0.3333, 0.3516], ["Si", 0.3333, 0.6667, 0.3516], ["Si", 0.3333, 0.1667, 0.3516], ["Si", 0.5, 0.5, 0.3516], ["Si", 0.6667, 0.8333, 0.3516], ["Si", 0.5, 1.0, 0.3516], ["Si", 0.6667, 0.3333, 0.3516], ["Si", 0.8333, 0.6667, 0.3516], ["Si", 0.8333, 0.1667, 0.3516], ["C", 0.1667, 0.6667, 0.3388], ["C", 0.3333, 0.0, 0.3388], ["C", 0.1667, 0.1667, 0.3388], ["C", 0.3333, 0.5, 0.3388], ["C", 0.5, 0.8333, 0.3388], ["C", 0.5, 0.3333, 0.3388], ["C", 0.6667, 0.6667, 0.3388], ["C", 0.8333, 0.0, 0.3388], ["C", 0.6667, 0.1667, 0.3388], ["C", 0.8333, 0.5, 0.3388], ["C", 0.0, 0.8333, 0.3388], ["C", 0.0, 0.3333, 0.3388], ["H", 0.1667, 0.6667, 0.3171], ["H", 0.3333, 0.0, 0.3171], ["H", 0.1667, 0.1667, 0.3171], ["H", 0.3333, 0.5, 0.3171], ["H", 0.5, 0.8333, 0.3171], ["H", 0.5, 0.3333, 0.3171], ["H", 0.6667, 0.6667, 0.3171], ["H", 0.8333, 0.0, 0.3171], ["H", 0.6667, 0.1667, 0.3171], ["H", 0.8333, 0.5, 0.3171], ["H", 0.0, 0.8333, 0.3171], ["H", 0.0, 0.3333, 0.3171], ["Si", 0.001, 0.5013, 0.999], ["Si", 0.1684, 0.8384, 0.0014], ["Si", 0.9957, 0.9972, 0.9982], ["Si", 0.1667, 0.3383, 0.9984], ["Si", 0.3341, 0.6692, 0.0081], ["Si", 0.3346, 0.1716, 0.9999], ["Si", 0.5034, 0.5002, 0.9999], ["Si", 0.6653, 0.8305, 0.9974], ["Si", 0.4971, 0.003, 0.9989], ["Si", 0.6647, 0.3365, 0.0005], ["Si", 0.8419, 0.6667, 0.9981], ["Si", 0.8327, 0.1669, 0.9982], ["C", 0.166, 0.6674, 0.0134], ["C", 0.3342, 0.0042, 0.0133], ["C", 0.1645, 0.1688, 0.0115], ["C", 0.3357, 0.502, 0.0129], ["C", 0.5019, 0.8363, 0.0124], ["C", 0.4993, 0.3355, 0.0139], ["C", 0.6711, 0.6677, 0.0112], ["C", 0.8292, 0.9983, 0.0117], ["C", 0.6659, 0.1677, 0.012], ["C", 0.8358, 0.5004, 0.0127], ["C", 0.0004, 0.8345, 0.013], ["C", 0.9997, 0.3347, 0.0119], ["Si", 0.1654, 0.6664, 0.052], ["Si", 0.3337, 0.0017, 0.0511], ["Si", 0.1655, 0.1665, 0.0502], ["Si", 0.3337, 0.4991, 0.0517], ["Si", 0.5018, 0.835, 0.0515], ["Si", 0.5001, 0.3337, 0.0514], ["Si", 0.6687, 0.6673, 0.0501], ["Si", 0.8327, 0.9995, 0.0501], ["Si", 0.6667, 0.1671, 0.0504], ["Si", 0.8336, 0.4999, 0.0508], ["Si", 0.9995, 0.8339, 0.0508], ["Si", 0.9991, 0.3327, 0.0504], ["C", 0.1667, 0.5, 0.0637], ["C", 0.3333, 0.8333, 0.0637], ["C", 0.1667, 1.0, 0.0637], ["C", 0.3333, 0.3333, 0.0637], ["C", 0.5, 0.6667, 0.0637], ["C", 0.5, 0.1667, 0.0637], ["C", 0.6667, 0.5, 0.0637], ["C", 0.8333, 0.8333, 0.0637], ["C", 0.6667, 1.0, 0.0637], ["C", 0.8333, 0.3333, 0.0637], ["C", 0.0, 0.6667, 0.0637], ["C", 0.0, 0.1667, 0.0637], ["Si", 0.1667, 0.5, 0.1021], ["Si", 0.3333, 0.8333, 0.1021], ["Si", 0.1667, 1.0, 0.1021], ["Si", 0.3333, 0.3333, 0.1021], ["Si", 0.5, 0.6667, 0.1021], ["Si", 0.5, 0.1667, 0.1021], ["Si", 0.6667, 0.5, 0.1021], ["Si", 0.8333, 0.8333, 0.1021], ["Si", 0.6667, 1.0, 0.1021], ["Si", 0.8333, 0.3333, 0.1021], ["Si", 0.0, 0.6667, 0.1021], ["Si", 0.0, 0.1667, 0.1021], ["C", 0.1667, 0.6667, 0.1149], ["C", 0.3333, 0.0, 0.1149], ["C", 0.1667, 0.1667, 0.1149], ["C", 0.3333, 0.5, 0.1149], ["C", 0.5, 0.8333, 0.1149], ["C", 0.5, 0.3333, 0.1149], ["C", 0.6667, 0.6667, 0.1149], ["C", 0.8333, 0.0, 0.1149], ["C", 0.6667, 0.1667, 0.1149], ["C", 0.8333, 0.5, 0.1149], ["C", 0.0, 0.8333, 0.1149], ["C", 0.0, 0.3333, 0.1149], ["Si", 0.1667, 0.6667, 0.1532], ["Si", 0.3333, 0.0, 0.1532], ["Si", 0.1667, 0.1667, 0.1532], ["Si", 0.3333, 0.5, 0.1532], ["Si", 0.5, 0.8333, 0.1532], ["Si", 0.5, 0.3333, 0.1532], ["Si", 0.6667, 0.6667, 0.1532], ["Si", 0.8333, 0.0, 0.1532], ["Si", 0.6667, 0.1667, 0.1532], ["Si", 0.8333, 0.5, 0.1532], ["Si", 0.0, 0.8333, 0.1532], ["Si", 0.0, 0.3333, 0.1532], ["C", 1.0, 0.5, 0.1659], ["C", 0.1667, 0.8333, 0.1659], ["C", 0.0, 0.0, 0.1659], ["C", 0.1667, 0.3333, 0.1659], ["C", 0.3333, 0.6667, 0.1659], ["C", 0.3333, 0.1667, 0.1659], ["C", 0.5, 0.5, 0.1659], ["C", 0.6667, 0.8333, 0.1659], ["C", 0.5, 1.0, 0.1659], ["C", 0.6667, 0.3333, 0.1659], ["C", 0.8333, 0.6667, 0.1659], ["C", 0.8333, 0.1667, 0.1659], ["Si", 1.0, 0.5, 0.2043], ["Si", 0.1667, 0.8333, 0.2043], ["Si", 0.0, 0.0, 0.2043], ["Si", 0.1667, 0.3333, 0.2043], ["Si", 0.3333, 0.6667, 0.2043], ["Si", 0.3333, 0.1667, 0.2043], ["Si", 0.5, 0.5, 0.2043], ["Si", 0.6667, 0.8333, 0.2043], ["Si", 0.5, 1.0, 0.2043], ["Si", 0.6667, 0.3333, 0.2043], ["Si", 0.8333, 0.6667, 0.2043], ["Si", 0.8333, 0.1667, 0.2043], ["C", 0.1667, 0.6667, 0.2171], ["C", 0.3333, 0.0, 0.2171], ["C", 0.1667, 0.1667, 0.2171], ["C", 0.3333, 0.5, 0.2171], ["C", 0.5, 0.8333, 0.2171], ["C", 0.5, 0.3333, 0.2171], ["C", 0.6667, 0.6667, 0.2171], ["C", 0.8333, 0.0, 0.2171], ["C", 0.6667, 0.1667, 0.2171], ["C", 0.8333, 0.5, 0.2171], ["C", 0.0, 0.8333, 0.2171], ["C", 0.0, 0.3333, 0.2171], ["H", 0.1667, 0.6667, 0.2388], ["H", 0.3333, 0.0, 0.2388], ["H", 0.1667, 0.1667, 0.2388], ["H", 0.3333, 0.5, 0.2388], ["H", 0.5, 0.8333, 0.2388], ["H", 0.5, 0.3333, 0.2388], ["H", 0.6667, 0.6667, 0.2388], ["H", 0.8333, 0.0, 0.2388], ["H", 0.6667, 0.1667, 0.2388], ["H", 0.8333, 0.5, 0.2388], ["H", 0.0, 0.8333, 0.2388], ["H", 0.0, 0.3333, 0.2388], ["O", 0.4188, 0.7005, 0.7241], ["Sr", 0.802, 0.7265, 0.7983], ["Sr", 0.9251, 0.9019, 0.6788], ["O", 0.6541, 0.3495, 0.9679], ["Sr", 0.3077, 0.4363, 0.7414], ["O", 0.6764, 0.8388, 0.5918], ["O", 0.3531, 0.8068, 0.8395], ["O", 0.75, 0.7099, 0.7494], ["O", 0.0647, 0.1705, 0.7078], ["Sr", 0.0795, 0.1751, 0.9355], ["O", 0.6649, 0.8152, 0.6536], ["O", 0.0152, 0.5215, 0.9659], ["O", 0.4959, 0.5008, 0.5909], ["O", 0.4217, 0.9275, 0.7728], ["Sr", 0.535, 0.75, 0.8542], ["Sr", 0.8199, 0.3461, 0.9344], ["O", 0.1369, 0.888, 0.7071], ["Sr", 0.6894, 0.6556, 0.6204], ["O", 0.6112, 0.5127, 0.9177], ["O", 0.964, 0.7981, 0.6373], ["O", 0.8355, 0.1845, 0.5917], ["Sr", 0.1737, 0.7466, 0.802], ["O", 0.4447, 0.2169, 0.8133], ["Sr", 0.933, 0.3507, 0.7421], ["Sr", 0.2539, 0.7714, 0.7364], ["O", 0.6551, 0.3536, 0.5889], ["O", 0.6437, 0.8168, 0.9644], ["O", 0.1365, 0.5399, 0.7662], ["O", 0.8758, 0.5054, 0.6371], ["Nb", 0.4946, 0.4259, 0.8121], ["O", 0.4322, 0.1817, 0.6476], ["Sr", 0.1689, 0.0984, 0.8256], ["O", 0.0462, 0.0107, 0.5894], ["O", 0.9672, 0.5556, 0.9099], ["O", 0.9334, 0.2446, 0.6532], ["Sr", 0.3169, 0.0045, 0.9344], ["Nb", 0.7064, 0.5588, 0.7245], ["O", 0.0694, 0.433, 0.6996], ["O", 0.7115, 0.9069, 0.8888], ["O", 0.7708, 0.1417, 0.8448], ["O", 0.0138, 0.0802, 0.8655], ["Sr", 0.309, 0.1501, 0.6921], ["Nb", 0.0611, 0.6909, 0.9378], ["O", 0.7548, 0.2133, 0.7903], ["Sr", 0.4731, 0.8248, 0.618], ["O", 0.5532, 0.2174, 0.9215], ["Sr", 0.3437, 0.3208, 0.6232], ["Sr", 0.4324, 0.4182, 0.8792], ["O", 0.6073, 0.5622, 0.8395], ["O", 0.0404, 0.542, 0.8327], ["O", 0.8453, 0.0486, 0.7596], ["Sr", 0.3549, 0.5784, 0.9381], ["Sr", 0.8922, 0.0386, 0.6192], ["O", 0.3158, 0.645, 0.5899], ["Sr", 0.5775, 0.8146, 0.7596], ["Nb", 0.508, 0.3486, 0.9395], ["O", 0.1797, 0.3669, 0.9662], ["Sr", 0.5206, 0.2127, 0.7637], ["O", 0.0543, 0.8872, 0.7952], ["Sr", 0.513, 0.0236, 0.818], ["Nb", 0.0842, 0.2876, 0.6766], ["O", 0.5163, 0.4781, 0.7128], ["Sr", 0.6515, 0.0003, 0.9354], ["Sr", 0.0723, 0.0077, 0.7473], ["O", 0.4368, 0.5229, 0.787], ["O", 0.8559, 0.6744, 0.588], ["Sr", 0.7943, 0.7643, 0.9318], ["O", 0.982, 0.9858, 0.9658], ["O", 0.3479, 0.1842, 0.9671], ["O", 0.4935, 0.0161, 0.592], ["O", 0.4876, 0.9914, 0.9666], ["O", 0.1724, 0.8308, 0.9691], ["Sr", 0.223, 0.9862, 0.6243], ["O", 0.887, 0.1925, 0.9056], ["O", 0.494, 0.4912, 0.967], ["Sr", 0.68, 0.2408, 0.6247], ["O", 0.1666, 0.7097, 0.6365], ["O", 0.2483, 0.7386, 0.9255], ["O", 0.1553, 0.8166, 0.5885], ["O", 0.3305, 0.2894, 0.9203], ["Sr", 0.1154, 0.4516, 0.618], ["Sr", 0.1849, 0.4549, 0.8099], ["O", 0.3192, 0.3584, 0.8344], ["O", 0.9945, 0.5202, 0.5877], ["O", 0.8338, 0.1697, 0.9652], ["O", 0.8665, 0.6643, 0.9656], ["O", 0.74, 0.4093, 0.7355], ["O", 0.7037, 0.9045, 0.8086], ["O", 0.174, 0.3159, 0.5895], ["O", 0.313, 0.2047, 0.7451], ["O", 0.8137, 0.6466, 0.6942], ["Nb", 0.8504, 0.0856, 0.8739], ["O", 0.0507, 0.8427, 0.9214], ["Sr", 0.1764, 0.6449, 0.8759], ["Sr", 0.4777, 0.6437, 0.6826], ["Sr", 0.0201, 0.6249, 0.6782], ["O", 0.1197, 0.1333, 0.6561], ["O", 0.6741, 0.4607, 0.795], ["Sr", 0.7987, 0.3854, 0.8284], ["Nb", 0.9943, 0.6642, 0.6148], ["Nb", 0.8349, 0.0937, 0.7952], ["O", 0.2668, 0.4338, 0.66], ["O", 0.3685, 0.5929, 0.888], ["O", 0.0285, 0.196, 0.8049]]}, "structure_after_r2scan": {"lattice_angstrom": [[9.228, 5.328, 0.0], [-9.228, 5.328, 0.0], [0.0, 0.0, 49.3]], "sites_fractional": [["Si", 0.9981, 0.502, 0.5541], ["Si", 0.1618, 0.8276, 0.5555], ["Si", 0.008, 0.9997, 0.5573], ["Si", 0.1688, 0.3325, 0.5563], ["Si", 0.3279, 0.6605, 0.5569], ["Si", 0.3332, 0.1671, 0.5477], ["Si", 0.4972, 0.5021, 0.557], ["Si", 0.6683, 0.8351, 0.5582], ["Si", 0.5018, 0.0038, 0.5585], ["Si", 0.6642, 0.3358, 0.5569], ["Si", 0.8352, 0.6669, 0.5544], ["Si", 0.8344, 0.1713, 0.5585], ["C", 0.1668, 0.6665, 0.5423], ["C", 0.3324, 0.998, 0.5441], ["C", 0.1663, 0.1665, 0.5421], ["C", 0.3326, 0.4989, 0.543], ["C", 0.499, 0.8337, 0.5453], ["C", 0.499, 0.3358, 0.5428], ["C", 0.6665, 0.6676, 0.5441], ["C", 0.8373, 0.0027, 0.5455], ["C", 0.6666, 0.1683, 0.5444], ["C", 0.8304, 0.4988, 0.5422], ["C", 0.0006, 0.8337, 0.5424], ["C", 0.0013, 0.3343, 0.5439], ["Si", 0.1666, 0.6663, 0.5047], ["Si", 0.3333, 0.9987, 0.5044], ["Si", 0.1658, 0.1668, 0.5038], ["Si", 0.3332, 0.5002, 0.5051], ["Si", 0.5004, 0.8336, 0.5061], ["Si", 0.5003, 0.3346, 0.5041], ["Si", 0.6662, 0.6673, 0.5054], ["Si", 0.8338, 0.0001, 0.5062], ["Si", 0.6673, 0.1667, 0.5058], ["Si", 0.8327, 0.4993, 0.5046], ["Si", 0.9995, 0.8331, 0.5047], ["Si", 0.0001, 0.3335, 0.5054], ["C", 0.1667, 0.5, 0.4921], ["C", 0.3333, 0.8333, 0.4921], ["C", 0.1667, 1.0, 0.4921], ["C", 0.3333, 0.3333, 0.4921], ["C", 0.5, 0.6667, 0.4921], ["C", 0.5, 0.1667, 0.4921], ["C", 0.6667, 0.5, 0.4921], ["C", 0.8333, 0.8333, 0.4921], ["C", 0.6667, 1.0, 0.4921], ["C", 0.8333, 0.3333, 0.4921], ["C", 0.0, 0.6667, 0.4921], ["C", 0.0, 0.1667, 0.4921], ["Si", 0.1667, 0.5, 0.4537], ["Si", 0.3333, 0.8333, 0.4537], ["Si", 0.1667, 1.0, 0.4537], ["Si", 0.3333, 0.3333, 0.4537], ["Si", 0.5, 0.6667, 0.4537], ["Si", 0.5, 0.1667, 0.4537], ["Si", 0.6667, 0.5, 0.4537], ["Si", 0.8333, 0.8333, 0.4537], ["Si", 0.6667, 1.0, 0.4537], ["Si", 0.8333, 0.3333, 0.4537], ["Si", 0.0, 0.6667, 0.4537], ["Si", 0.0, 0.1667, 0.4537], ["C", 0.1667, 0.6667, 0.4409], ["C", 0.3333, 0.0, 0.4409], ["C", 0.1667, 0.1667, 0.4409], ["C", 0.3333, 0.5, 0.4409], ["C", 0.5, 0.8333, 0.4409], ["C", 0.5, 0.3333, 0.4409], ["C", 0.6667, 0.6667, 0.4409], ["C", 0.8333, 0.0, 0.4409], ["C", 0.6667, 0.1667, 0.4409], ["C", 0.8333, 0.5, 0.4409], ["C", 0.0, 0.8333, 0.4409], ["C", 0.0, 0.3333, 0.4409], ["Si", 0.1667, 0.6667, 0.4026], ["Si", 0.3333, 0.0, 0.4026], ["Si", 0.1667, 0.1667, 0.4026], ["Si", 0.3333, 0.5, 0.4026], ["Si", 0.5, 0.8333, 0.4026], ["Si", 0.5, 0.3333, 0.4026], ["Si", 0.6667, 0.6667, 0.4026], ["Si", 0.8333, 0.0, 0.4026], ["Si", 0.6667, 0.1667, 0.4026], ["Si", 0.8333, 0.5, 0.4026], ["Si", 0.0, 0.8333, 0.4026], ["Si", 0.0, 0.3333, 0.4026], ["C", 1.0, 0.5, 0.39], ["C", 0.1667, 0.8333, 0.39], ["C", 0.0, 0.0, 0.39], ["C", 0.1667, 0.3333, 0.39], ["C", 0.3333, 0.6667, 0.39], ["C", 0.3333, 0.1667, 0.39], ["C", 0.5, 0.5, 0.39], ["C", 0.6667, 0.8333, 0.39], ["C", 0.5, 1.0, 0.39], ["C", 0.6667, 0.3333, 0.39], ["C", 0.8333, 0.6667, 0.39], ["C", 0.8333, 0.1667, 0.39], ["Si", 1.0, 0.5, 0.3516], ["Si", 0.1667, 0.8333, 0.3516], ["Si", 0.0, 0.0, 0.3516], ["Si", 0.1667, 0.3333, 0.3516], ["Si", 0.3333, 0.6667, 0.3516], ["Si", 0.3333, 0.1667, 0.3516], ["Si", 0.5, 0.5, 0.3516], ["Si", 0.6667, 0.8333, 0.3516], ["Si", 0.5, 1.0, 0.3516], ["Si", 0.6667, 0.3333, 0.3516], ["Si", 0.8333, 0.6667, 0.3516], ["Si", 0.8333, 0.1667, 0.3516], ["C", 0.1667, 0.6667, 0.3388], ["C", 0.3333, 0.0, 0.3388], ["C", 0.1667, 0.1667, 0.3388], ["C", 0.3333, 0.5, 0.3388], ["C", 0.5, 0.8333, 0.3388], ["C", 0.5, 0.3333, 0.3388], ["C", 0.6667, 0.6667, 0.3388], ["C", 0.8333, 0.0, 0.3388], ["C", 0.6667, 0.1667, 0.3388], ["C", 0.8333, 0.5, 0.3388], ["C", 0.0, 0.8333, 0.3388], ["C", 0.0, 0.3333, 0.3388], ["H", 0.1667, 0.6667, 0.3171], ["H", 0.3333, 0.0, 0.3171], ["H", 0.1667, 0.1667, 0.3171], ["H", 0.3333, 0.5, 0.3171], ["H", 0.5, 0.8333, 0.3171], ["H", 0.5, 0.3333, 0.3171], ["H", 0.6667, 0.6667, 0.3171], ["H", 0.8333, 0.0, 0.3171], ["H", 0.6667, 0.1667, 0.3171], ["H", 0.8333, 0.5, 0.3171], ["H", 0.0, 0.8333, 0.3171], ["H", 0.0, 0.3333, 0.3171], ["Si", 1.0, 0.4982, 0.9991], ["Si", 0.1675, 0.8351, 0.0011], ["Si", 0.9948, 0.9935, 0.9983], ["Si", 0.1668, 0.3366, 0.9984], ["Si", 0.3334, 0.6676, 0.0081], ["Si", 0.3343, 0.1685, 0.0004], ["Si", 0.5028, 0.4974, 0.9999], ["Si", 0.664, 0.8274, 0.9978], ["Si", 0.4959, 0.0001, 0.9991], ["Si", 0.6641, 0.3339, 0.0004], ["Si", 0.841, 0.6637, 0.9982], ["Si", 0.8326, 0.1638, 0.9984], ["C", 0.1651, 0.6651, 0.0133], ["C", 0.3329, 0.0009, 0.0132], ["C", 0.1642, 0.1666, 0.0112], ["C", 0.3355, 0.5004, 0.0126], ["C", 0.5014, 0.8344, 0.0125], ["C", 0.4993, 0.3331, 0.0139], ["C", 0.6705, 0.6651, 0.0111], ["C", 0.8292, 0.996, 0.0117], ["C", 0.6658, 0.1657, 0.0117], ["C", 0.8346, 0.4976, 0.0126], ["C", 0.0001, 0.8318, 0.0129], ["C", 0.9994, 0.3322, 0.0118], ["Si", 0.1653, 0.666, 0.052], ["Si", 0.3333, 0.0009, 0.051], ["Si", 0.1652, 0.1661, 0.0501], ["Si", 0.3337, 0.4992, 0.0518], ["Si", 0.5014, 0.8345, 0.0516], ["Si", 0.5003, 0.3334, 0.0514], ["Si", 0.6686, 0.6667, 0.0501], ["Si", 0.8325, 0.9989, 0.0501], ["Si", 0.6665, 0.1667, 0.0503], ["Si", 0.8334, 0.4992, 0.0507], ["Si", 0.9996, 0.8335, 0.0507], ["Si", 0.9989, 0.3323, 0.0504], ["C", 0.1667, 0.5, 0.0637], ["C", 0.3333, 0.8333, 0.0637], ["C", 0.1667, 1.0, 0.0637], ["C", 0.3333, 0.3333, 0.0637], ["C", 0.5, 0.6667, 0.0637], ["C", 0.5, 0.1667, 0.0637], ["C", 0.6667, 0.5, 0.0637], ["C", 0.8333, 0.8333, 0.0637], ["C", 0.6667, 1.0, 0.0637], ["C", 0.8333, 0.3333, 0.0637], ["C", 0.0, 0.6667, 0.0637], ["C", 0.0, 0.1667, 0.0637], ["Si", 0.1667, 0.5, 0.1021], ["Si", 0.3333, 0.8333, 0.1021], ["Si", 0.1667, 1.0, 0.1021], ["Si", 0.3333, 0.3333, 0.1021], ["Si", 0.5, 0.6667, 0.1021], ["Si", 0.5, 0.1667, 0.1021], ["Si", 0.6667, 0.5, 0.1021], ["Si", 0.8333, 0.8333, 0.1021], ["Si", 0.6667, 1.0, 0.1021], ["Si", 0.8333, 0.3333, 0.1021], ["Si", 0.0, 0.6667, 0.1021], ["Si", 0.0, 0.1667, 0.1021], ["C", 0.1667, 0.6667, 0.1149], ["C", 0.3333, 0.0, 0.1149], ["C", 0.1667, 0.1667, 0.1149], ["C", 0.3333, 0.5, 0.1149], ["C", 0.5, 0.8333, 0.1149], ["C", 0.5, 0.3333, 0.1149], ["C", 0.6667, 0.6667, 0.1149], ["C", 0.8333, 0.0, 0.1149], ["C", 0.6667, 0.1667, 0.1149], ["C", 0.8333, 0.5, 0.1149], ["C", 0.0, 0.8333, 0.1149], ["C", 0.0, 0.3333, 0.1149], ["Si", 0.1667, 0.6667, 0.1532], ["Si", 0.3333, 0.0, 0.1532], ["Si", 0.1667, 0.1667, 0.1532], ["Si", 0.3333, 0.5, 0.1532], ["Si", 0.5, 0.8333, 0.1532], ["Si", 0.5, 0.3333, 0.1532], ["Si", 0.6667, 0.6667, 0.1532], ["Si", 0.8333, 0.0, 0.1532], ["Si", 0.6667, 0.1667, 0.1532], ["Si", 0.8333, 0.5, 0.1532], ["Si", 0.0, 0.8333, 0.1532], ["Si", 0.0, 0.3333, 0.1532], ["C", 1.0, 0.5, 0.1659], ["C", 0.1667, 0.8333, 0.1659], ["C", 0.0, 0.0, 0.1659], ["C", 0.1667, 0.3333, 0.1659], ["C", 0.3333, 0.6667, 0.1659], ["C", 0.3333, 0.1667, 0.1659], ["C", 0.5, 0.5, 0.1659], ["C", 0.6667, 0.8333, 0.1659], ["C", 0.5, 1.0, 0.1659], ["C", 0.6667, 0.3333, 0.1659], ["C", 0.8333, 0.6667, 0.1659], ["C", 0.8333, 0.1667, 0.1659], ["Si", 1.0, 0.5, 0.2043], ["Si", 0.1667, 0.8333, 0.2043], ["Si", 0.0, 0.0, 0.2043], ["Si", 0.1667, 0.3333, 0.2043], ["Si", 0.3333, 0.6667, 0.2043], ["Si", 0.3333, 0.1667, 0.2043], ["Si", 0.5, 0.5, 0.2043], ["Si", 0.6667, 0.8333, 0.2043], ["Si", 0.5, 1.0, 0.2043], ["Si", 0.6667, 0.3333, 0.2043], ["Si", 0.8333, 0.6667, 0.2043], ["Si", 0.8333, 0.1667, 0.2043], ["C", 0.1667, 0.6667, 0.2171], ["C", 0.3333, 0.0, 0.2171], ["C", 0.1667, 0.1667, 0.2171], ["C", 0.3333, 0.5, 0.2171], ["C", 0.5, 0.8333, 0.2171], ["C", 0.5, 0.3333, 0.2171], ["C", 0.6667, 0.6667, 0.2171], ["C", 0.8333, 0.0, 0.2171], ["C", 0.6667, 0.1667, 0.2171], ["C", 0.8333, 0.5, 0.2171], ["C", 0.0, 0.8333, 0.2171], ["C", 0.0, 0.3333, 0.2171], ["H", 0.1667, 0.6667, 0.2388], ["H", 0.3333, 0.0, 0.2388], ["H", 0.1667, 0.1667, 0.2388], ["H", 0.3333, 0.5, 0.2388], ["H", 0.5, 0.8333, 0.2388], ["H", 0.5, 0.3333, 0.2388], ["H", 0.6667, 0.6667, 0.2388], ["H", 0.8333, 0.0, 0.2388], ["H", 0.6667, 0.1667, 0.2388], ["H", 0.8333, 0.5, 0.2388], ["H", 0.0, 0.8333, 0.2388], ["H", 0.0, 0.3333, 0.2388], ["O", 0.4002, 0.6471, 0.7236], ["Sr", 0.7784, 0.6642, 0.7969], ["Sr", 0.8937, 0.8715, 0.6789], ["O", 0.6532, 0.3448, 0.9674], ["Sr", 0.2883, 0.3814, 0.7409], ["O", 0.6711, 0.8352, 0.5916], ["O", 0.3371, 0.7564, 0.8385], ["O", 0.6929, 0.624, 0.7496], ["O", 0.0687, 0.1929, 0.7119], ["Sr", 0.0714, 0.169, 0.937], ["O", 0.6534, 0.7969, 0.6541], ["O", 0.0127, 0.5148, 0.9659], ["O", 0.4927, 0.4993, 0.5899], ["O", 0.3972, 0.8692, 0.7723], ["Sr", 0.5189, 0.7047, 0.856], ["Sr", 0.8181, 0.3343, 0.9352], ["O", 0.1141, 0.8537, 0.7069], ["Sr", 0.6831, 0.6497, 0.6192], ["O", 0.5848, 0.4992, 0.9171], ["O", 0.9491, 0.7836, 0.6376], ["O", 0.8371, 0.1834, 0.5915], ["Sr", 0.1602, 0.6952, 0.8008], ["O", 0.4163, 0.1577, 0.8122], ["Sr", 0.9286, 0.3147, 0.7368], ["Sr", 0.2323, 0.716, 0.7343], ["O", 0.6456, 0.3473, 0.5888], ["O", 0.6404, 0.8107, 0.9647], ["O", 0.1227, 0.4943, 0.7648], ["O", 0.8709, 0.4935, 0.6354], ["Nb", 0.4664, 0.3671, 0.8118], ["O", 0.42, 0.1646, 0.6467], ["Sr", 0.1397, 0.0392, 0.824], ["O", 0.0441, 0.0096, 0.5896], ["O", 0.9619, 0.5421, 0.9102], ["O", 0.925, 0.2294, 0.6532], ["Sr", 0.3097, 0.998, 0.9345], ["Nb", 0.6699, 0.4967, 0.7217], ["O", 0.0627, 0.4333, 0.696], ["O", 0.6909, 0.8746, 0.8906], ["O", 0.721, 0.0992, 0.8489], ["O", 0.9702, 0.0394, 0.858], ["Sr", 0.3025, 0.1292, 0.6916], ["Nb", 0.0593, 0.6816, 0.9378], ["O", 0.7441, 0.1575, 0.7887], ["Sr", 0.46, 0.8157, 0.6179], ["O", 0.5551, 0.2129, 0.9209], ["Sr", 0.3467, 0.3102, 0.619], ["Sr", 0.4083, 0.3721, 0.8793], ["O", 0.5808, 0.5082, 0.8382], ["O", 0.0203, 0.4882, 0.8312], ["O", 0.8013, 0.9698, 0.7536], ["Sr", 0.358, 0.5681, 0.9375], ["Sr", 0.8817, 0.0277, 0.6187], ["O", 0.309, 0.6388, 0.5894], ["Sr", 0.5351, 0.7377, 0.7624], ["Nb", 0.5019, 0.336, 0.9402], ["O", 0.1812, 0.3647, 0.966], ["Sr", 0.5074, 0.1575, 0.7635], ["O", 0.0314, 0.8283, 0.7927], ["Sr", 0.4975, 0.9739, 0.818], ["Nb", 0.0795, 0.2771, 0.676], ["O", 0.4821, 0.4129, 0.7079], ["Sr", 0.6458, 0.9907, 0.9365], ["Sr", 0.0694, 0.969, 0.7477], ["O", 0.4072, 0.4634, 0.7869], ["O", 0.8528, 0.6712, 0.5876], ["Sr", 0.7858, 0.7517, 0.9327], ["O", 0.98, 0.9773, 0.9658], ["O", 0.3496, 0.1791, 0.9675], ["O", 0.4943, 0.0115, 0.5916], ["O", 0.4842, 0.9878, 0.9665], ["O", 0.1704, 0.8237, 0.9686], ["Sr", 0.205, 0.9732, 0.6255], ["O", 0.8817, 0.1717, 0.9041], ["O", 0.4928, 0.4845, 0.9669], ["Sr", 0.6736, 0.2298, 0.6235], ["O", 0.1599, 0.7043, 0.6361], ["O", 0.2448, 0.7273, 0.9242], ["O", 0.1514, 0.8131, 0.5885], ["O", 0.3184, 0.2522, 0.9204], ["Sr", 0.1042, 0.4394, 0.6177], ["Sr", 0.1538, 0.39, 0.8089], ["O", 0.2912, 0.2978, 0.8338], ["O", 0.9915, 0.5161, 0.5871], ["O", 0.8345, 0.1629, 0.9652], ["O", 0.8638, 0.657, 0.9655], ["O", 0.7166, 0.3548, 0.7311], ["O", 0.6948, 0.857, 0.8068], ["O", 0.1724, 0.3138, 0.5889], ["O", 0.3087, 0.1594, 0.7439], ["O", 0.7808, 0.6118, 0.6935], ["Nb", 0.8224, 0.051, 0.8741], ["O", 0.0429, 0.8283, 0.9205], ["Sr", 0.1574, 0.6043, 0.8758], ["Sr", 0.4676, 0.6083, 0.6818], ["Sr", 0.004, 0.6153, 0.6771], ["O", 0.0988, 0.1093, 0.6606], ["O", 0.6448, 0.3976, 0.7944], ["Sr", 0.7769, 0.332, 0.8277], ["Nb", 0.9884, 0.6555, 0.6137], ["Nb", 0.8187, 0.0322, 0.7884], ["O", 0.2563, 0.4119, 0.6573], ["O", 0.3415, 0.5466, 0.8869], ["O", 0.0195, 0.1336, 0.7937]]}, "definitions": "The barrier for holes is the channel's valence edge less the insulator's, and that for electrons is the insulator's conduction edge less the channel's. By our own rule, the glass's valence edge passes over one filled level for every 20 anions, which in oxides usually puts it 0.2 to 0.7 eV under the highest, and with nitrogen can put it further. Its conduction edge passes over up to as many empty levels that are spread over fewer than ten atoms.", "run_times": ["r²SCAN and HSE06 on the channel's crystal (8 atoms): 8 s on 16 vCPUs (Intel Xeon).", "melt, quench and vibrations of the glass with PET-MAD, 6 runs (92 atoms): 644 to 1,434 s each on 4 vCPUs (AMD EPYC, Intel Xeon).", "r²SCAN relaxation of the glass in the DFT code, 6 runs (92 atoms): 172 to 766 s each on 16 vCPUs (AMD EPYC, Intel Xeon).", "levels of the glass in the DFT code, once with HSE06 and twice with dielectric-dependent PBE0, 6 runs (92 atoms): 350 to 508 s each on 16 vCPUs (AMD EPYC, Intel Xeon).", "melt and quench of the insulator on the channel with PET-MAD, 10 runs (272 atoms): 1,213 to 1,842 s each on 16 vCPUs (AMD EPYC).", "r²SCAN relaxation of the stack in the DFT code, 10 runs (368 atoms): 256 to 598 s each on 16 vCPUs (AMD EPYC, Intel Xeon)."]}